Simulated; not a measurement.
{"film": "amorphous Ga–Zn oxide (Ga:Zn = 2:1)", "defect": "an oxygen vacancy", "method": "Plane-wave PAW DFT in VASP 6.6.1, with the potentials In_d, Ga_d_GW, Zn, O and H, at 450 eV, in a periodic amorphous cell of about 72 metal atoms, made self-consistent at the one k-point (¼, ¼, ¼). Each run begins with a rough one in PBEsol, which in a charged cell gives a BRMIX warning, as it starts from neutral atoms. Every run is a single point at a structure that r²SCAN relaxed in our DFT code, in a cell that a learned potential had quenched. A defect's structure is a minimum from a search about one site. It needn't be the lowest there, nor its charge the stable one. The cell has one defect for about 100 O, and a uniform background cancels any charge. Its O are matched to the perfect film's by the least movement, which also names any vacant site, and a distance from the defect is from the nearest of that site and its H. The O K edge is the absorption of X-rays by one O's 1s electron, in the dipole approximation, as the mean of three polarisations. The cell is made self-consistent, without spin, with a whole 1s electron or half of one taken from that O and from the cell, in the meta-GGA r²SCAN or LAK. With that density held, the empty levels are found at four special k-points. A line's energy is its level, plus the cost in total energy of the whole hole in the same functional, plus one constant for each method, which puts crystalline ZnO's highest peak at 537.6 eV, the median of seven published spectra, which span 1.1 eV. Lines are Gaussians, 1 eV wide at half height, and there are no vibrations or excitations of a second electron. Everything is for 528 to 548 eV. The edge is where the cross-section first reaches 0.25 Mb, the mean energy is weighted by it, and a peak is a maximum that stands out by 3% of the highest. An initial-state shift is the depth of r²SCAN's 1s level with no hole, less the mean in the perfect cell. For that, the levels of the half of the atoms that lie furthest from the defect are aligned with the perfect cell's. The O is the hydroxyl's, or at a vacancy the one within 4 Å whose level the vacancy changes most, up or down. It's compared with the O at the same site of the perfect film. A film's spectrum would be the mean over all its O. The initial-state shifts aren't corrected for the charged defect's periodic images or background. In, Ga and Zn count as bonded to O within 2.65, 2.35 and 2.5 Å, and to H within 2.45, 2.2 and 2.25, and H to O within 1.3.", "film's_making": "The film is modelled by 8 cubic, periodic and stoichiometric cells of 168 atoms, with no surface and no hydrogen of their own. A learned potential cooled each from a melt, at 10 K/ps from 1,900 to 700 K, at no pressure. r²SCAN relaxed the cells to zero pressure, though a cube keeps a shear stress of about 1 GPa, and aged them: it put a vacancy (neutral, and +2) or a proton at each O, or a hydride beside each metal atom, relaxed, undid that and relaxed again, and kept any form that was over 0.04 eV lower with no O–O or metal–metal bond. A wider search can still find lower ones. A sputtered or ALD film isn't made so, and its structure may differ.", "known_errors": "At three sites in r²SCAN with a whole hole, a 3×3×3 mesh in place of the four k-points changed the cross-section by 1% on average, and moved the edge and peaks by at most 0.1 eV, though a faint peak can come or go. No larger cell was tried, and no second code has repeated a spectrum.", "lab_check": "Six measured peaks of crystalline β-Ga₂O₃, In₂O₃ and Mg(OH)₂ were compared with our nearest ones. On the scale that we had fixed beforehand, from the highest peaks of ZnO and MgO, r²SCAN's with a whole hole were 1.0 eV off on average, or 30% of the peaks' spacing, which misses our bar of 15%. That matched different peaks of MgO, so after seeing the spectra we set the scale here on ZnO alone. On it the miss is 0.5 eV (15%) with a whole hole in either functional, which is no fresh test. Half a hole does as well on the oxides, but gives no separate first peak in the hydroxide. The heights weren't checked, and we found no measured spectrum of a film like these or of a defect.", "series": "O K edges: oxygen vacancies in amorphous Ga–Zn oxide (Ga:Zn = 2:1)", "cell": {"name": "cell 5, site 133", "atoms_with_no_defect": "Ga48 Zn24 O96", "side_Å": 12.79, "film's_density_g/cm³": 5.08}, "charge": "+2", "metals_about_the_vacant_site_in_the_perfect_film": "Ga3", "atoms_within_4_Å_of_the_defect_or_described_below,_by_their_numbers_in_this_cell,_xyz_in_Å": "the vacant site: 0.00 0.00 0.00; Ga 25: -1.64 0.42 1.87; O 159: -0.74 1.99 1.61; O 95: -2.77 -0.50 0.81; O 141: -2.08 -0.76 -1.93; O 82: 2.70 -1.19 0.08; O 79: -0.68 -0.79 2.86; Ga 23: 2.41 -1.13 1.89; Zn 56: -3.16 0.41 -0.85; O 129: 1.17 -2.52 1.82; Zn 68: 0.61 3.20 0.88; O 161: 1.86 0.32 2.86; O 142: -0.81 1.87 -2.84; O 94: 2.46 2.35 0.87; Ga 5: -0.59 -2.59 2.34; Zn 59: 1.86 -3.05 0.06; O 101: -2.71 2.24 -0.78; Ga 16: -1.50 0.26 -3.35; O 111: 3.08 0.81 -1.94; O 80: 0.30 3.66 -0.93; O 126: 0.98 -3.39 -1.57; Zn 62: 1.14 -2.08 -3.15; O 98: 0.27 -0.51 -3.92; Ga 40: -1.34 3.32 -1.73", "about_this_form": ["The film doesn't go back once this defect is undone, so its changes include a lasting rearrangement."], "O": "atom 98", "is": "the most changed O within 4 Å", "neighbours_(and_how_many_O_each_metal_has)": "Zn at 1.95 Å (4 O), Ga at 2.02 Å (4 O), Zn at 2.05 Å (4 O), Zn at 2.12 Å (4 O)", "from_the_defect_Å": 3.97, "in_the_perfect_film": "Ga at 1.81 Å (4 O), Zn at 1.84 Å (4 O), Zn at 1.95 Å (4 O)", "moved_from_there_Å": 1.08, "initial-state_shift_in_r²SCAN_eV": 0.57, "of_which_the_change_from_the_perfect_film_eV": 0.68, "absorption_in_the_perfect_film": {"cross-section_in_Mb_at_every_0.5_eV_from_528_eV": {"r²SCAN, whole hole": "0.00 0.00 0.00 0.00 0.00 0.00 0.01 0.04 0.11 0.23 0.43 0.64 0.81 0.94 1.10 1.22 1.21 1.12 0.96 0.81 0.70 0.56 0.45 0.38 0.38 0.42 0.45 0.47 0.42 0.37 0.37 0.42 0.44 0.42 0.41 0.43 0.42 0.40 0.36 0.35 0.33", "r²SCAN, half a hole": "0.00 0.00 0.00 0.00 0.00 0.00 0.02 0.06 0.12 0.23 0.37 0.48 0.57 0.73 0.97 1.14 1.26 1.30 1.26 1.18 1.03 0.83 0.61 0.52 0.54 0.57 0.61 0.57 0.49 0.45 0.49 0.52 0.50 0.48 0.51 0.51 0.48 0.43 0.41 0.38 0.37", "LAK, whole hole": "0.00 0.00 0.00 0.00 0.00 0.00 0.02 0.06 0.14 0.27 0.49 0.74 0.90 0.99 1.08 1.11 1.07 1.00 0.90 0.79 0.65 0.53 0.42 0.36 0.37 0.41 0.45 0.46 0.42 0.36 0.37 0.41 0.41 0.40 0.39 0.40 0.40 0.38 0.36 0.34 0.33"}, "peaks_in_eV_(and_Mb)": {"r²SCAN, whole hole": "535.7 (1.23), 541.4 (0.47), 543.9 (0.44)", "r²SCAN, half a hole": "536.4 (1.30), 541.0 (0.61), 545.3 (0.52)", "LAK, whole hole": "535.4 (1.11), 541.3 (0.47), 543.7 (0.42)"}, "edge_eV": {"r²SCAN, whole hole": 532.57, "r²SCAN, half a hole": 532.59, "LAK, whole hole": 532.45}, "mean_energy_eV": {"r²SCAN, whole hole": 538.79, "r²SCAN, half a hole": 539.17, "LAK, whole hole": 538.68}}, "absorption_with_the_defect": {"cross-section_in_Mb_at_every_0.5_eV_from_528_eV": {"r²SCAN, whole hole": "0.00 0.00 0.00 0.00 0.00 0.00 0.01 0.05 0.14 0.35 0.81 1.36 1.56 1.39 1.16 0.98 0.77 0.61 0.54 0.45 0.37 0.37 0.44 0.52 0.54 0.51 0.47 0.46 0.44 0.43 0.44 0.43 0.45 0.46 0.45 0.45 0.43 0.39 0.38 0.36 0.34", "r²SCAN, half a hole": "0.00 0.00 0.00 0.00 0.00 0.00 0.02 0.07 0.16 0.30 0.60 1.02 1.36 1.65 1.64 1.35 1.05 0.86 0.70 0.57 0.49 0.50 0.58 0.67 0.67 0.59 0.58 0.56 0.53 0.53 0.51 0.52 0.53 0.53 0.55 0.52 0.47 0.46 0.45 0.41 0.39", "LAK, whole hole": "0.00 0.00 0.00 0.00 0.00 0.00 0.03 0.08 0.17 0.44 0.96 1.45 1.51 1.28 1.08 0.91 0.69 0.55 0.50 0.43 0.35 0.35 0.43 0.50 0.51 0.48 0.45 0.45 0.45 0.42 0.42 0.41 0.44 0.46 0.45 0.44 0.41 0.39 0.37 0.35 0.33"}, "peaks_in_eV_(and_Mb)": {"r²SCAN, whole hole": "533.9 (1.56), 539.9 (0.55)", "r²SCAN, half a hole": "534.7 (1.69), 539.7 (0.69)", "LAK, whole hole": "533.8 (1.54), 539.8 (0.51), 544.5 (0.46)"}, "edge_eV": {"r²SCAN, whole hole": 532.32, "r²SCAN, half a hole": 532.37, "LAK, whole hole": 532.2}, "mean_energy_eV": {"r²SCAN, whole hole": 538.47, "r²SCAN, half a hole": 538.71, "LAK, whole hole": 538.38}}, "change_from_the_perfect_film_eV": {"edge": {"r²SCAN, whole hole": -0.25, "r²SCAN, half a hole": -0.22, "LAK, whole hole": -0.26}, "mean energy": {"r²SCAN, whole hole": -0.31, "r²SCAN, half a hole": -0.46, "LAK, whole hole": -0.3}}, "run_times": ["r²SCAN ground state, with core levels and field gradients, in VASP, 2 runs (167 to 168 atoms): 333 to 681 s each on 16 vCPUs (AMD EPYC).", "r²SCAN single point with a core hole, and its absorption at that density, in VASP, 2 runs (167 to 168 atoms): 1,428 to 1,530 s each on 16 vCPUs (AMD EPYC, Intel Xeon).", "r²SCAN single point with half a core hole, and its absorption at that density, in VASP, 2 runs (167 to 168 atoms): 1,261 to 1,400 s each on 16 vCPUs (AMD EPYC).", "LAK single point with a core hole, and its absorption at that density, in VASP, 2 runs (167 to 168 atoms): 1,605 to 2,909 s each on 16 vCPUs (AMD EPYC, Intel Xeon).", "LAK ground state, with core levels and field gradients, in VASP, 2 runs (167 to 168 atoms): 705 to 919 s each on 16 vCPUs (AMD EPYC)."]}